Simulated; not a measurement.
{"formula": "FeF3", "space_group": "C2/m", "property": "orbital make-up of the electronic states", "method": {"name": "r²SCAN+U+rVV10 (U = 2.5 eV on Fe), with Löwdin's projections of the states", "program": "our DFT code", "known_error": "In our tests on eleven compounds of Cr to Ni, VASP's U, which acts on other orbitals than our DFT code's, gave the d states 1 to 9 points more of the valence edge, in one made the lowest empty state another band's, and moved the d states' centre up by up to 0.4 eV and the anion's p down by up to 0.6 in the five where those were compared, while another choice of orbitals often changes a share by 10 to 60% of itself."}, "notes": ["Our DFT code projects the states on free atoms' orbitals, made orthogonal by Löwdin's method, and our own script averages over energy, so counts and shares are approximate.", "A shell's centre is the mean energy of the middle 80% of its filled states, over all its element's atoms, and its marks are the means around their 10% and 90% points. Its count includes its share of the bonds, so a formally empty shell has one too.", "What a shell has below the lowest energy that is counted, as in the 2s bands of N, O and F, is left out, so its count can be short.", "Energies are from the valence-band top, and states are counted down to −12 eV. A shell may have gaps between its marks, so its centre is a mean and needn't be a level. Weight in a distant band can pull a mark far out, and the centre too.", "The U lowers the filled states of the shell that it acts on and raises the empty ones, so these figures depend on its size.", "The shares of the highest filled and the lowest empty state are means over any states that are degenerate with them. Those within 0.3 eV can differ, since a flatter band nearby can outweigh that state.", "The rest of the states lies in shells that aren't named, such as most elements' outer s, or in no orbital, as between the atoms. Most metals' empty p shells aren't projected on, so their neighbours' counts and shares take in part of that weight.", "The remaining notes are on the crystal's structure and ground state.", "In our tests on five chlorides and bromides, the gap in r²SCAN with a U was up to 1.5 eV too narrow. We have tested no fluoride, whose gap may be several eV too narrow.", "r²SCAN+U+rVV10 can choose the wrong magnetic order, or give one to a crystal that really has none."], "values": {"filled_shells": {"Fe 3d": {"electrons_per_atom": 5.5, "centre_eV": -5.07, "lower_mark_eV": -6.2, "upper_mark_eV": -1.2}, "F 2p": {"electrons_per_atom": 5.7, "centre_eV": -2.21, "lower_mark_eV": -4.4, "upper_mark_eV": -0.7}}, "shares_within_0.3_eV_of_the_valence_band_top_percent": {"F 2p": 77, "Fe 3d": 22, "the rest": 1}, "shares_within_0.3_eV_of_the_conduction_band_bottom_percent": {"Fe 3d": 92, "F 2p": 7, "the rest": 1}, "shares_of_the_highest_filled_state_percent": {"F 2p": 79, "Fe 3d": 20, "the rest": 1}, "shares_of_the_lowest_empty_state_percent": {"Fe 3d": 94, "F 2p": 5, "the rest": 2}}, "structure": {"cell": {"a": 5.285, "b": 9.118, "c": 4.707, "beta": 111.55}, "sites": [["Fe", "4g", 0, 0.1664, 0], ["F", "4i", 0.1968, 0, 0.238], ["F", "8j", 0.2361, 0.1876, 0.7673]], "relaxed_in": "r²SCAN+U+rVV10 (U = 2.5 eV on Fe)", "starting_structure": "a calculated one from the Open Quantum Materials Database"}, "ground_state": {"method": "r²SCAN+U+rVV10", "program": "our DFT code", "energy_above_hull_meV_per_atom": 120, "magnetic_order": "antiferromagnetic"}, "notes_on_the_results": {"notes": ["The remaining notes are on the crystal's structure and ground state.", "The crystal lies 120 meV per atom above another structure of this formula, a measured one (COD 1000476) in space group R-3c."]}, "run_times": {"this_property": ["Our DFT code, r²SCAN+U+rVV10 single point with density of states (8 atoms, 6×6×6 k-mesh, 13×13×13 k-mesh for the density of states, spin-polarised): 85 s on 16 vCPUs (Intel Xeon)."]}}